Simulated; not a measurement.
{"formula": "Cu5(SeO3)4Cl2", "space_group": "P2_1/c", "property": "band gap and magnetic moments under pressure", "method": {"name": "r²SCAN, from cells of slightly less and more volume with the shape and atoms relaxed, at 0 K", "program": "dft", "known_error": "In our tests of r²SCAN on nine mostly stiff crystals without moments, the gap's dE/d ln V was on average 1.0 eV from the measured one and its dE/dP 7 meV per GPa, though a soft crystal's error per GPa can be many times that, and those tests say nothing of a magnet's slopes."}, "notes": ["The remaining notes are on the crystal's structure and ground state.", "r²SCAN can choose the wrong magnetic order, or give one to a crystal that really has none."], "caution": "Some of these results are doubtful; see the notes after them.", "values": {"gap_slope_with_pressure_meV_per_GPa": -27.0, "gap_slope_with_log_volume_eV": 0.94, "least_direct_gap_slope_with_log_volume_eV": 0.94, "log_moment_slope_with_log_volume": 0.03, "hydrostatic_bulk_modulus_GPa": 35.0}, "structure": {"cell": {"a": 10.891, "b": 8.346, "c": 7.572, "beta": 90.95}, "sites": [["Cu", "2a", 0, 0, 0], ["Cu", "4e", 0.1326, 0.1337, 0.6646], ["Cu", "4e", 0.3583, 0.5066, 0.9212], ["Se", "4e", 0.122, 0.6903, 0.8306], ["Se", "4e", 0.3217, 0.098, 0.0058], ["Cl", "4e", 0.4632, 0.6157, 0.1585], ["O", "4e", -0.0001, 0.7315, 0.4537], ["O", "4e", 0.0213, 0.5398, 0.7561], ["O", "4e", 0.2011, 0.0331, 0.8782], ["O", "4e", 0.2005, 0.5978, 0.9957], ["O", "4e", 0.2802, 0.2107, 0.5633], ["O", "4e", 0.2841, 0.5091, 0.6885]], "relaxed_in": "r²SCAN", "starting_structure": "a measured one from the Crystallography Open Database"}, "ground_state": {"method": "r²SCAN", "program": "dft", "energy_above_hull_meV_per_atom": 0, "band_gap_eV": 1.21, "magnetic_order": "antiferromagnetic"}, "notes_on_the_results": {"notes": ["With 2% less and more volume (steps of 0.02 in ln V), and the shape and atoms relaxed, in the same magnetic order, the pressure changes by +0.75 and −0.65 GPa, which is a bulk modulus of 35.0 GPa. Each 1% of volume changes a by 0.22%, b by 0.46% and c by 0.33%, and the angles too.", "The r²SCAN gap changes by −21 meV when squeezed and by +17 meV when stretched, so dE/d ln V is 0.94 eV and dE/dP is −27.0 meV per GPa.", "The gap stays direct, so the least direct gap has nearly the same slope.", "The integral of the spin density's size, which is 0.21 μB per atom, changes by −0.06% when squeezed and by +0.04% when stretched, so d ln m/d ln V is 0.03.", "A slope of under 1 eV in the volume is within the method's error, so even its sign is unsure.", "The remaining notes are on the crystal's structure and ground state.", "Without a U, the gap in r²SCAN of a compound with moments on an open d shell can be several times too narrow."]}, "run_times": {"this_property": ["r²SCAN relaxation in a fixed cell, 9 runs (46 atoms, 60 k-points, spin-polarised): from 1.7 min (4 steps) to 11 min (6 steps) on 16 vCPUs, summing to 51 min.", "r²SCAN single point with band energies, 3 runs (46 atoms, 60 k-points, spin-polarised): from 3.4 min to 4.2 min (both of those: bands at 69 k-points) on 16 vCPUs (Intel Xeon), summing to 11 min.", "Together these used 17 vCPU-hours."]}}